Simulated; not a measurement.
{"material": "amorphous La₇₆Sc₂₄ oxide", "nominal_atomic_percent": {"La": 30.4, "O": 60.0, "Sc": 9.6}, "how_its_cells_were_made": "The learned potential PET-MAD-S 1.6 cooled 6 melts of about 100 atoms (starting temperature 3800 to 4300 K) at 88 to 250 K/ps, with its pressure corrected to DFT's, to 45% of their starting temperature, and then to 300 K in a few ps. VASP, in r²SCAN+rVV10 without spin, then relaxed each glass's atoms and volume at 0 K. Springs kept the hot anions from pairing. So fast a quench leaves more disorder than a real glass has, and the composition may really crystallise or unmix.", "cell": "Number 3 of 6. One cell's values scatter about the glass's.", "atoms_in_the_cell": {"La": 30, "O": 60, "Sc": 10}, "structure": {"method": "A learned potential's quench, last relaxed in r²SCAN+rVV10 by our DFT code.", "cubic_cell_side_angstrom": 11.606, "positions_angstrom": {"La": [[0.71, 8.71, 5.61], [7.34, 6.41, 8.75], [8.89, 9.82, 8.08], [9.81, 4.54, 11.32], [10.42, 11.04, 2.69], [0.39, 7.06, 1.82], [3.61, 6.1, 7.78], [3.89, 0.32, 11.3], [1.43, 11.26, 8.3], [5.72, 3.78, 5.13], [2.57, 8.6, 10.72], [2.75, 0.45, 4.98], [2.47, 4.36, 10.98], [7.05, 6.02, 2.11], [10.86, 1.25, 5.57], [0.48, 3.52, 8.0], [8.97, 8.33, 0.08], [7.06, 0.31, 5.07], [7.54, 0.16, 0.24], [8.55, 3.69, 7.13], [9.85, 4.88, 4.22], [3.89, 2.32, 7.91], [11.33, 7.16, 8.89], [6.09, 3.56, 10.84], [1.86, 4.47, 4.82], [8.88, 8.64, 4.61], [5.03, 9.62, 7.71], [8.3, 2.51, 2.47], [5.78, 9.32, 2.5], [4.21, 2.79, 2.34]], "O": [[3.57, 4.98, 3.39], [1.54, 1.91, 6.63], [10.55, 9.19, 9.85], [2.27, 6.46, 0.38], [1.17, 11.5, 3.21], [2.14, 2.46, 3.64], [0.22, 5.69, 3.65], [2.08, 2.12, 9.49], [5.33, 7.14, 3.67], [7.93, 0.22, 2.65], [2.55, 7.74, 2.73], [9.11, 4.78, 2.0], [8.27, 0.07, 9.59], [11.0, 3.07, 9.91], [7.51, 5.65, 11.19], [6.31, 2.26, 6.88], [6.77, 9.66, 0.44], [7.51, 8.13, 6.96], [8.77, 2.25, 0.05], [5.71, 1.73, 0.77], [5.36, 1.35, 9.61], [3.79, 10.43, 1.58], [1.87, 10.84, 10.59], [4.32, 4.18, 9.39], [1.84, 8.63, 8.54], [2.97, 9.63, 4.5], [2.56, 1.97, 0.72], [11.22, 0.43, 9.76], [4.54, 9.83, 10.12], [6.41, 3.89, 2.86], [8.15, 8.12, 2.34], [3.65, 4.13, 6.41], [4.4, 4.59, 0.71], [3.6, 11.46, 7.31], [5.07, 7.34, 9.2], [10.94, 3.83, 5.99], [1.53, 5.44, 8.91], [10.75, 6.7, 11.35], [6.87, 11.03, 7.32], [9.59, 5.5, 8.6], [9.33, 11.03, 5.16], [7.64, 8.48, 9.74], [10.46, 8.29, 6.9], [0.42, 3.46, 0.72], [5.12, 7.52, 0.87], [0.86, 9.25, 0.93], [0.65, 10.93, 6.16], [9.63, 10.43, 0.61], [6.71, 9.59, 4.62], [0.02, 0.6, 0.86], [11.08, 8.81, 3.58], [4.93, 1.5, 4.38], [2.17, 6.74, 5.77], [8.22, 2.85, 4.9], [6.38, 5.46, 6.75], [8.04, 6.32, 4.54], [4.63, 7.8, 6.31], [7.83, 2.91, 9.17], [9.76, 1.75, 7.59], [10.63, 1.95, 3.28]], "Sc": [[9.55, 1.64, 9.65], [3.77, 6.29, 1.79], [3.53, 7.65, 4.57], [6.89, 1.12, 8.45], [0.82, 1.97, 2.2], [2.16, 9.84, 2.5], [11.43, 10.56, 11.19], [6.42, 7.16, 5.59], [0.69, 1.8, 10.99], [5.8, 8.43, 10.79]]}}, "density": {"method": "The volume that VASP's r²SCAN+rVV10 gave after the learned potential's quench.", "known_error": "It was 4% from the measured density (root mean square) in 45 oxide glasses and dense films.", "g_per_cm3": 5.92}, "thermal_conductivity": {"method": "Calculated by the harmonic theory of Allen and Feldman, in r²SCAN+rVV10 without spin, by our plane-wave PAW DFT code. That relaxed the cell's atoms again at its volume, to 0.003 eV/Å, and found its force constants by perturbation theory, at 500 eV and Γ. They were interpolated to 4×4×4 wavevectors, with the long-ranged forces of the Born charges. A mode's diffusivity sums its couplings to the others by the heat flux, and we gave that sum's delta function a Gaussian's standard deviation of 0.87 meV, which is four spacings of the lower half of the modes. The modes have Bose–Einstein statistics, and the structure is frozen at every temperature. Anharmonicity, the long free paths of sound waves, any electrons' heat and a film's interfaces are left out.", "known_error": "It usually reads low, and it failed its check on films. For about 55 bulk oxide glasses at room temperature, it gave a median 0.8 of the measured value, and 0.65 to 1.1 for eight in ten. About a quarter of those were measured as diffusivities, which we multiplied by our own heat capacities. For 19 oxide and nitride films the median was 0.8 too, but that range was 0.5 to 1.6, and it predicted the changes between one laboratory's films no better than assuming none. In–Zn and In–Ga–Zn oxides read 0.45 to 0.75, and no oxide of Hf or Zr could be checked. Other temperatures are nearly unchecked, and the cold values can be much lower still, as Si₃N₄'s was at 100 K.", "cautions": ["Some of these results are doubtful; see the notes after them."], "at_300_k_w_per_m_k": 0.817, "along_x_y_and_z_at_300_k_w_per_m_k": [0.795, 0.752, 0.905], "by_temperature_w_per_m_k": {"100 K": 0.461, "150 K": 0.613, "200 K": 0.712, "250 K": 0.775, "300 K": 0.817, "400 K": 0.866, "500 K": 0.891, "600 K": 0.906}, "notes_on_the_results": {"cautions": ["In this cell, some interpolated modes away from Γ are imaginary, and are left out."]}}, "dielectric_response": {"method": "Perturbation theory in r²SCAN+rVV10 by our DFT code, on a shifted 2×2×2 mesh, with the ions' part from the harmonic modes at Γ. One soft mode can dominate that part in a cell.", "known_error": "These weren't themselves checked against measurements. In 356 oxide cells both constants were a median 2% above those of a method in VASP, whose static constant erred by about 25% against measured oxides. That one was 1.6 to 1.8 times too high for five of nine films with much La or Zr, and only 0.4 to 0.6 of the four highest measured constants, those of Nb₂O₅, SrTa₂O₆, LaLuO₃ and a bismuth borate.", "electronic_dielectric_constant": 4.41, "static_dielectric_constant": 32.9, "mean_born_charges_e": {"La": 4.11, "O": -2.66, "Sc": 3.64}}, "notes_on_the_results": {"remarks": ["1 of the 6 melts showed Bragg peaks at first, and ended amorphous only when cooled again, faster."]}, "run_times": ["r²SCAN+rVV10 relaxation, perturbation theory with a field and Allen–Feldman sums in our DFT code (100 atoms): 692 s on 16 vCPUs (AMD EPYC)."]}